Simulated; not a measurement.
{"formula": "VOCl", "space_group": "Pmmn", "property": "the gap in a hybrid made for molecules, with unscreened exchange at long range", "method": {"name": "a long-range corrected hybrid, starting from the crystal as relaxed in r²SCAN+U+rVV10 (U = 1 eV on V)", "program": "dft", "settings": {"hybrid": "CAM-B3LYP"}, "run_in": "CAM-B3LYP", "as_run": ["The DFT code calculated the crystal as relaxed in r²SCAN+U+rVV10, with no atom moved and in its magnetic order, in CAM-B3LYP, which has 19% exact exchange at short range and 65% at long range, with parameters fitted to molecules."], "in_general": "CAM-B3LYP (Yanai et al., 2004) and LC-ωPBE (Vydrov and Scuseria, 2006) lack a crystal's screening. Spin–orbit coupling and zero-point motion are left out. Allowing for those, in our tests CAM-B3LYP's gaps were 1 to 3 eV too wide in semiconductors and main-group oxides, and LC-ωPBE's 4 to 5, reaching 5 and 7 with partly filled d shells. CAM-B3LYP was within about 1 eV in alkali halides and alkaline-earth fluorides. The DFT code gives the levels and the moments. Our own scripts find the band edges, taking levels between the k-mesh's points from a like hybrid of shorter range."}, "values": {"band_gap_by_CAM-B3LYP_in_eV": 6.54}, "structure": {"origin_choice": 2, "cell": {"a": 3.31, "b": 3.753, "c": 7.917}, "sites": [["V", "2a", 0.25, 0.25, 0.1166], ["O", "2b", 0.25, 0.75, 0.0457], ["Cl", "2b", 0.25, 0.75, 0.6687]], "relaxed_in": "r²SCAN+U+rVV10 (U = 1 eV on V)", "starting_structure": "a measured one from the Crystallography Open Database"}, "notes_on_the_results": {"notes": ["The DFT code calculated the crystal as relaxed in r²SCAN+U+rVV10, with no atom moved and in its magnetic order, in CAM-B3LYP, which has 19% exact exchange at short range and 65% at long range, with parameters fitted to molecules.", "Band gap (CAM-B3LYP): 6.54 eV, indirect. The least direct gap is 6.64 eV. That is in the zone of the magnetic cell, which is twice as large as the crystal's primitive cell and folds its bands. r²SCAN+U+rVV10's own gap is 1.56 eV, and its least direct gap is 1.62 eV.", "Moments in CAM-B3LYP: V 1.53 (1.51 before) μB, with a net moment of 0.00 μB per formula unit."]}, "run_times": {"this_calculation": ["CAM-B3LYP single point (12 atoms, 40 k-points, spin-polarised): 1.7 min on 16 vCPUs (Intel Xeon).", "The DFT code, double-range-separated hybrid single point with band energies (12 atoms, 40 k-points, bands at 8 k-points, spin-polarised): 3.5 min on 16 vCPUs (Intel Xeon).", "Together these used 84 vCPU-minutes."]}}